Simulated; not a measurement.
{"formula": "Ba4PtSBr2", "space_group": "P2/m", "property": "band gap", "method": {"name": "HSE06, without phonons or spin–orbit coupling", "program": "dft", "known_error": "In our tests HSE06 left no gap in two magnets that are measured to have one of about 1 eV or more."}, "notes": ["The calculation keeps the crystal's symmetry, so it could miss a gap that needs orbitals or charges to order, or atoms to pair."], "caution": "The crystal's structure or ground state is in some doubt; see the notes after the results.", "structure": {"cell": {"a": 8.07, "b": 4.475, "c": 8.29, "beta": 108.5}, "sites": [["Ba", "2m", 0.2592, 0, 0.7793], ["Ba", "2n", 0.2276, 0.5, 0.2111], ["Pt", "1a", 0, 0, 0], ["S", "1e", 0.5, 0.5, 0], ["Br", "1f", 0, 0.5, 0.5], ["Br", "1g", 0.5, 0, 0.5]], "relaxed_in": "r²SCAN+rVV10", "starting_structure": "a calculated one from the Alexandria database"}, "values": {"band_gap_eV": 0.0, "sizes_of_the_largest_moments_within_atomic_spheres_μB": {"Ba": 0.1}}, "ground_state": {"method": "r²SCAN+rVV10", "program": "dft", "energy_above_hull_meV_per_atom": 31, "band_gap_eV": 0.0, "band_gap_with_spin_orbit_eV": 0.0, "magnetic_order": "ferromagnetic", "kind_of_order_is_decided_in_this_method": false}, "notes_on_the_results": {"notes": ["It isn't counted as a half-metal in HSE06: the minority spin has a gap of 2.59 eV, but the Fermi level lies at or beyond its upper edge.", "The remaining notes are on the crystal's structure and ground state.", "The magnetic order is undecided, since the lowest states are too close to rank with confidence. DFT often gives a metal weak moments that the real one lacks, so this one's may not be real."]}, "run_times": {"this_property": ["HSE06 single point with band energies (8 atoms, 54 k-points, bands at 14 k-points, spin-polarised): 64 s on 16 vCPUs (Intel Xeon).", "PBEsol+U single point (8 atoms, 12 k-points, spin-polarised): 5 s on 4 vCPUs (Intel Xeon).", "HSE06 single point (8 atoms, 54 k-points, spin-polarised): 53 s on 16 vCPUs (Intel Xeon).", "Together these used 32 vCPU-minutes."]}}